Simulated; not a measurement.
{"formula": "ZnO", "space_group": "P6_3mc", "property": "point defect", "of": {"defect": "interstitial O"}, "method": {"name": "DD-RSH-CAM supercell at one k-point, with the atoms held where r²SCAN left them after a search in PBEsol, and corrected for its size", "program": "VASP 6.6.1, with our DFT code for the band gap and the permittivities, and pydefect 0.10.1 for the correction"}, "notes": ["Charges from +2 to −2 were calculated, in a supercell of 108 atoms whose images lie 9.7 Å apart. There, at one mean-value k-point, away from Γ, VASP relaxed 23 defect structures with PBEsol, and then, with r²SCAN, the best at each charge that the defect held. A relaxation stops, often at its first step in the second functional, once it is predicted to gain under 4 meV more in the first or 8 meV in the second, and that gain is counted. One that runs out of steps may have up to 50 meV left. The size correction (after Kumagai and Oba) uses a static permittivity of 9.1 to 9.4 by axis.", "Only its likeliest places were calculated, so a lower one may have been missed.", "The remaining notes are on the crystal's structure and ground state.", "A crystal with this formula and space group has been made, but this one began from another, predicted structure, and needn't have the same arrangement of atoms.", "The gap of an oxide of Zn, Cd, In or tetravalent Sn in r²SCAN is often half the real one."], "caution": "Some of these results are doubtful; see the notes after them.", "values": {"stable_charges": null, "transition_levels": null}, "structure": {"cell": {"a": 3.224, "c": 15.732}, "sites": [["Zn", "2a", 0, 0, 0], ["Zn", "2b", "1/3", "2/3", 0.1665], ["Zn", "2b", "1/3", "2/3", 0.8333], ["O", "2a", 0, 0, 0.1252], ["O", "2b", "1/3", "2/3", 0.292], ["O", "2b", "1/3", "2/3", 0.9588]], "relaxed_in": "r²SCAN", "starting_structure": "a calculated one from the Open Quantum Materials Database"}, "ground_state": {"method": "r²SCAN", "program": "our DFT code", "energy_above_hull_meV_per_atom": 6, "magnetic_order": "none"}, "notes_on_the_results": {"notes": ["VASP then ran DD-RSH-CAM on five of the defect's structures and on the perfect cell, with the atoms held. Those are the states that were stable in r²SCAN or might become so, and the hybrid hasn't tested any other charge. The valence-band top is the perfect cell's highest level, moved by r²SCAN's step from its k-point to the true top, and the gap of 3.8 eV is DD-RSH-CAM's by our DFT code. DD-RSH-CAM's share of exact exchange falls from 100% at short range to 22% at long range, which is the inverse of the crystal's electronic permittivity, and is half way between at 0.3 Å.", "Its levels in DD-RSH-CAM aren't settled, since not every run finished soundly.", "Counting from the valence-band top, the study from r²SCAN's energies, in HSE06's gap of 2.4 eV, has (+1/0) at 0.87 eV. That puts (+1/0) 1.57 eV below HSE06's conduction-band bottom.", "These further numbers aren't settled. By DD-RSH-CAM's own states, at +1, 0, −1 and −2, (+1/0) lies 1.17 eV above the valence-band top.", "The remaining notes are on the crystal's structure and ground state.", "The crystal lies 6 meV per atom above another structure of this formula, a measured one (COD 2300450) in space group P6_3mc too but with its atoms arranged differently."], "on_the_method": {"known_error": "This sort of defect wasn't checked systematically, but donors' levels deeper than 0.1 eV were 0.4 eV from measured ones on average, and anion vacancies' 0.2 eV."}}, "run_times": {"this_property": ["Our DFT code, r²SCAN DFPT permittivity and Born charges with their ground state (12 atoms, 200 k-points, 675-point k-mesh for the density and further k-points of its own for the field's response): 50 s on 16 vCPUs (AMD EPYC).", "Our DFT code, RPA@r²SCAN dielectric matrix at one q-point with its ground state (12 atoms, 9 k-points, 1,271 empty bands, 150 eV screening cutoff): 38 s on 16 vCPUs (AMD EPYC).", "Our DFT code, DD-RSH-CAM single point (12 atoms, 162 k-points): 45 s on 16 vCPUs (AMD EPYC).", "Our DFT code, r²SCAN single point (12 atoms, 98 k-points): 8 s on 4 vCPUs (AMD EPYC).", "Our DFT code, HSE06 single point (12 atoms, 162 k-points): 40 s on 16 vCPUs (AMD EPYC).", "Our DFT code, r²SCAN single point with band energies (12 atoms, 162 k-points, bands at 4 k-points): 9 s on 4 vCPUs (AMD EPYC).", "Our DFT code, r²SCAN DFPT Γ-point phonons, permittivity and Born charges with their ground state (12 atoms, 200 k-points, 675-point k-mesh for the density and further k-points of its own for the field's response): 90 s on 16 vCPUs (AMD EPYC).", "pydefect, finite-size charge corrections, 22 runs: 2 to 4 s each on 4 vCPUs, summing to 65 s.", "Its runs, timed or not, include those on the perfect crystal, and the semilocal search for the defect's structures."]}}